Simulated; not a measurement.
{"fragment": "CH2CCHC", "formula": "C4H3", "covered_by": "O*, 4 in the cell, or 3.9 a nm²", "face": "Ir(111)", "about": "Part of a network of reactions for the thermal atomic layer deposition of Ir on itself. The slab was cut from the crystal at rev-vdW-DF2's lattice (a = 3.859 Å), and is 11.1 Å thick, with its lowest 67% of atoms held. In rev-vdW-DF2's tests of this slab with Cl, CO and an adatom, a finer k-mesh than the energies' moved an energy of adsorption by up to 0.02 eV (1.0%), a wider cell (where the site was the same) by 0.05 eV (2.3%), and more held layers by 0.06 eV (2.9%), where the percentages are of those energies' mean size.", "method": "Plane-wave PAW DFT in our DFT code. rev-vdW-DF2 made the structures and vibrations, from starts that learned potentials proposed, and r²SCAN+rVV10, optB88-vdW and RPBE are single points on those structures. optB88-vdW is close kin to rev-vdW-DF2, so their agreement shows little. RPBE has no dispersion, so it binds large fragments too weakly, to the slab and to each other. A star marks what is adsorbed. Energies are electronic, with no zero-point energy unless they say so. PET-MAD ran with D3 dispersion. The slab is Ir96, with its lowest 64 atoms held, in a cell of 1.03 nm² by 27.5 Å, with a dipole correction. Its k-mesh is 2×2 shifted for structures and 3×3 shifted for energies, which are extrapolated from a Gaussian smearing of 0.2 eV. Each energy had a search for lower electronic states. rev-vdW-DF2's also tested for a magnet, and the other methods have spin only where it found one. In a bond or a structure the slab's atoms are marked (s) and the layer's (l), and z is from the slab's highest atom under the layer alone. Atoms count as bonded within 1.22 times the sum of their covalent radii plus 0.1 Å, and hollows of different stacking aren't told apart. Wavenumbers are with the slab held still, so by the reduced mass the stretch of a bond to one of its atoms is too low, by up to about half where that atom is much the lighter. The layer is held still too, so the stretch of a heavy atom's bond to one of its light atoms can be several times too low. The layer's copies are spectators, and whatever the equation names is added to them. Every structure has that same count, which stay whole on the slab but are arranged anew, and its energy is taken against the layer alone, as its own search arranged it, which needn't be the lowest way. What is added can squeeze the spectators into the rest of a small cell, which can cost more than on a wide face at this coverage. Only a metal atom that is added, bare or in a complex, may bond to spectators, and not if one of its ligands is their like. Any other bond to one counts as another species, and so as another step. Whether such a layer would form, or last at a process's temperature, isn't tested here.", "the_layer_alone_in_rev-vdW-DF2": {"copies_by_their_bonds": {"O to 3 Ir": 4}}, "known_errors": ["Against 9 binding energies of H, O and small molecules on Ru, Rh and Ir, derived from measurements, the mean absolute error was 0.33 eV (29% of the mean size) in rev-vdW-DF2, 0.49 (43%) in r²SCAN+rVV10, 0.33 (29%) in optB88-vdW and 0.29 (25%) in RPBE. In rev-vdW-DF2, all of them were too strong. RPBE's error is mostly that of NH₃ and two alkanes, which it binds too weakly or not at all. In rev-vdW-DF2, 7 differences between them of over 0.2 eV (0.61 on average) were 25% off, and 100% had the right sign. So rev-vdW-DF2 missed our pass mark (0.2 eV and 25%, with differences under 50% off and 85% right in sign). Trends between faces are barely tested. No measured case had a halogen, a precursor or a large ligand, or was on Mo or a compound.", "That check is of clean faces. Among spectators only two values were checked, water's binding among O on Ru and CO's barrier to burning among O on Rh (with 0.44 of a layer, against the measured 0.5), and the mean absolute error was 0.18 eV (20% of the mean size) in rev-vdW-DF2, 0.33 (37%) in r²SCAN+rVV10, 0.18 (21%) in optB88-vdW and 0.27 (30%) in RPBE. These are too few for a pass.", "A lower arrangement may exist. A fragment that is no step's reactant has seldom had such a start.", "Of 161 random states and tops on covered faces, a search twice as long from another seed found one lower by over 0.1 eV for 29 (18%), by 1.12 eV at most, and only a higher one for 25. It found one for 1 of the 2 that had none.", "In 14 random cases with no spin in the narrower cells, VASP's r²SCAN+rVV10 gave the saddles' heights over their two ends within 0.008 eV of this program's on average (1.0% of their mean size), and 0.04 eV at worst."], "search": "The learned potential PET-MAD relaxed 72 starts, and then 32 changes to the lowest. Some were set aside, as a spectator rose out of contact with the slab (2 starts); it bonded to a spectator (2 starts); it broke up (1 start). Another learned potential relaxed the lowest again. DFT relaxed 5 of the proposed structures. The given state is from one that was taken from the path of a step.", "reaction": "4 CH4(g) → CH2CCHC* + 6.5 H2(g)", "its_energy_eV": {"covered": {"rev-vdW-DF2": 3.94, "r²SCAN+rVV10": 4.19, "optB88-vdW": 4.12, "RPBE": 5.55, "range": "1.61 eV, 36% of their mean size (0.25 eV without RPBE)", "signs": "agree"}, "clean": {"rev-vdW-DF2": 3.56, "r²SCAN+rVV10": 3.83, "optB88-vdW": 3.73, "RPBE": 5.06}}, "rise_from_the_clean_face_eV": {"rev-vdW-DF2": 0.39, "r²SCAN+rVV10": 0.36, "optB88-vdW": 0.39, "RPBE": 0.49, "range": "0.13 eV, 32% of their mean size (0.03 eV without RPBE)", "signs": "agree"}, "in_rev-vdW-DF2": {"bonded": "C to 3 Ir; C to 1 Ir (×2); C to 2 Ir", "bonded_on_the_clean_face": "C to 3 Ir; C to 1 Ir (×2); C to 2 Ir", "bonds_to_the_slab_Å": {"C1–Ir(s)": [1.98, 2.02, 2.13], "C2–Ir(s)": [2.21], "C4–Ir(s)": [2.07, 2.31], "C5–Ir(s)": [2.15]}, "own_bonds_Å": {"C1–C2": 1.44, "C2–H3": 1.1, "C2–C4": 1.45, "C4–C5": 1.47, "C5–H6": 1.1, "C5–H7": 1.1}, "bader_charge_e": -0.51, "bader_charges_e": {"C1": -0.37, "C2": -0.05, "H3": 0.09, "C4": -0.18, "C5": -0.1, "H6": 0.07, "H7": 0.04}, "work_function_eV": {"the_layer_alone": 6.01, "with_it": 5.41}, "wavenumbers_cm-1": "212 252 326 417 450 460 511 564 622 737 848 949 988 1071 1132 1188 1279 1405 2957 3036 3044", "to_the_nearest_spectators_Å": ["H6–O(l) 2.67", "H7–O(l) 3.06", "C1–O(l) 4.35"], "structure_Å": "C1 0.00 0.00 1.21; C2 0.86 -0.80 2.04; H3 1.47 -0.36 2.84; C4 1.06 -2.18 1.65; C5 2.26 -2.91 2.06; H6 2.09 -3.92 2.46; H7 3.00 -2.34 2.65; Ir(s) -1.35 -0.75 -0.03; Ir(s) 1.58 -0.69 -0.04; Ir(s) 0.11 1.64 0.04; Ir(s) 0.10 -3.06 0.04; Ir(s) 2.85 -3.09 0.00; O(l) 2.83 -6.21 1.31; O(l) 5.57 -1.42 1.30; O(l) 2.93 3.20 1.28"}, "run_times": ["a search for a fragment's layers with the learned potential PET-MAD (114 atoms): 1,346 s on 16 vCPUs (AMD EPYC).", "anneals by molecular dynamics, and relaxations with a learned potential, and not DFT (100 atoms): 142 s on one shared H100.", "relaxations with a learned potential, and not DFT, 2 runs (100 to 107 atoms): 1 s each on one shared H100.", "rev-vdW-DF2 relaxation of a slab in our DFT code, 9 runs (100 to 107 atoms): 65 to 326 s each on 16 vCPUs (AMD EPYC, Intel Xeon).", "rev-vdW-DF2 single point on a slab in our DFT code, with a search for lower electronic states, 3 runs (100 to 107 atoms): 51 to 1,177 s each on 16 vCPUs (AMD EPYC, Intel Xeon).", "a search for a fragment's poses with the learned potential PET-MAD (103 atoms): 568 s on 16 vCPUs (Intel Xeon).", "a search for a fragment's poses among spectators with the learned potential PET-MAD (107 atoms): 276 s on 16 vCPUs (Intel Xeon).", "r²SCAN+rVV10 single point on a slab in our DFT code, with a search for lower electronic states, 2 runs (100 to 107 atoms): 220 to 322 s each on 16 vCPUs (AMD EPYC, Intel Xeon).", "optB88-vdW single point on a slab in our DFT code, with a search for lower electronic states, 2 runs (100 to 107 atoms): 72 to 170 s each on 16 vCPUs (AMD EPYC, Intel Xeon).", "RPBE single point on a slab in our DFT code, with a search for lower electronic states, 2 runs (100 to 107 atoms): 43 to 253 s each on 16 vCPUs (AMD EPYC, Intel Xeon).", "rev-vdW-DF2 force constants of an adsorbate by finite differences in our DFT code, 2 runs (107 atoms): 381 to 1,101 s each on 16 vCPUs (AMD EPYC, Intel Xeon)."]}